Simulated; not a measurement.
{"material": "amorphous SiO₂/largely crystalline HfO₂ with an oxide layer of 50% Ba and 50% Tl", "family": "dipole layers between amorphous silica and largely crystalline hafnia", "design": {"dopant": "Tl", "codopant": "Ba", "share": 50}, "added_cations_1e14_per_cm2": {"Ba": 3.63, "Tl": 3.63}, "method": "Learned potentials made this structure. NEP89 quenched the two films, and PET-MAD relaxed them, and then, with every mass set to 25 u, melted the middle of the stack at 5000 K, held it at 3200 K for 4.5 ps, cooled it to 1400 K in 9 ps and then to 100 K, and relaxed it. r²SCAN at 500 eV (PAW, Γ point, dipole correction) then relaxed it for up to 12 steps, towards 0.12 eV/Å. Atoms tagged 0 stayed where the potentials put them, and those tagged 2 moved as one body. The undoped stacks' and crystalline oxides' values were calculated beforehand in the DFT code, with the same PAW files. A threshold shift is the vacuum step of a blank, which is the same stack with a layer of HfO₂, less this stack's.", "check_against_measurements": "This method missed its check: for six elements, differences between mean shifts were 0.32 V off, where 0.25 was allowed and predicting no change gives 0.44. That supports a large change's direction, and not its size. The other quantities are unchecked. No measured shift was compared for Ba. No measured shift was compared for Tl.", "limits": "There is no silicon channel, gate metal or fixed charge, and the layer was put at the interface by hand. The potentials have no explicit long-range electrostatics. PET-MAD's energies favour large dipoles more than r²SCAN's do, so it probably exaggerates differences between layers. The slab's free faces can set its gap. The melt's height is fixed by an assumed volume for each oxide, which the added thickness mostly repeats.", "note": "This is one small glass. Its step scatters from glass to glass by 0.6 to 1.2 V, depending on the layer, so only the mean of many is a prediction. A state's shares are as the DFT code divides it among the atoms, and another division would give other shares.", "zero_of_the_shifts": "The blank only adds HfO₂ to HfO₂, which should shift nothing, yet its vacuum step lies 0.26 ± 0.05 V from that of the stack with no layer, for an unknown cause. So the zero of these shifts is unsure by about that much, and those from the blank were mostly more negative than the measured ones.", "threshold_shift_of_all_cells_V": {"mean": -1.198, "standard_error": 0.087, "cells": 123, "mean_from_the_stack_with_no_layer": -0.944}, "r2SCAN": {"vacuum_step_hafnia_less_silica_eV": -0.605, "slab_gap_eV": 2.872, "highest_filled_state_shares": {"O": 0.61, "Si": 0.0, "Hf": 0.03, "Ba": 0.03, "Tl": 0.33}, "lowest_empty_state_shares": {"O": 0.27, "Si": 0.01, "Hf": 0.04, "Ba": 0.1, "Tl": 0.58}, "threshold_shift_V": -0.279, "largest_force_left_eV_per_angstrom": 0.113, "dopants": {"Ba": {"effective_coordination_number": 4.53, "oxygen_bond_angstrom": 2.678, "share_of_its_oxygens_on_Si": 0.65, "share_of_its_oxygens_on_Hf": 0.35}, "Tl": {"effective_coordination_number": 3.76, "oxygen_bond_angstrom": 2.588, "share_of_its_oxygens_on_Si": 0.2, "share_of_its_oxygens_on_Hf": 0.87}}, "Si_O_Si_bridges": 43, "oxygens_on_one_Si": 9, "O_O_bonds": 0}, "structure_from_the_learned_potentials": {"cell_angstrom": [10.5, 10.5, 29.0], "elements": "O Si O O O O Si O O O Si O O Si O O Si Si Si O O Si O O O Si Si O Si O O O Si O O Si Si O O Si O Si O Si O O O O Si Si O O Si O O Si O O Si O O O O O O O Si O O O Si O O O Hf O O O O O Hf O O Hf O O Hf O O O Hf O O O Hf O O O Hf O Hf O O O O O O O O O O O Hf O O Hf Hf Hf O O Hf O O Hf Hf Hf Hf Hf Hf Hf O O O Hf Hf Hf O O O O O O Hf O Ba O O Ba Tl O Tl O Ba O O Tl Ba Tl", "tags": "01001000101100110111010010110011010010011000100000010010000101110110111111221222111211221221211221211122211212222211212222212122211111112111121211111111111111", "positions_angstrom": [[7.891, 5.193, 6.215], [9.391, 1.822, 10.223], [6.822, 0.282, 7.945], [1.609, 0.13, 7.895], [1.877, 1.597, 10.163], [0.536, 1.276, 5.774], [8.693, 3.921, 6.879], [8.406, 7.182, 7.916], [9.509, 7.116, 15.775], [0.491, 7.145, 7.809], [8.959, 4.665, 10.032], [7.843, 1.769, 9.751], [2.058, 3.404, 5.265], [9.74, 7.282, 8.855], [9.832, 6.079, 9.946], [6.879, 8.82, 9.941], [4.563, 2.6, 8.154], [2.241, 8.11, 11.321], [5.676, 7.528, 14.101], [7.642, 4.854, 10.846], [5.439, 8.671, 7.648], [9.888, 9.437, 11.064], [3.94, 5.146, 5.126], [1.858, 6.798, 5.536], [2.457, 7.857, 9.654], [4.308, 0.776, 5.825], [8.007, 6.596, 16.173], [0.87, 9.016, 11.609], [6.03, 9.64, 8.799], [7.02, 7.79, 5.742], [6.011, 10.111, 11.969], [2.882, 3.56, 11.884], [7.302, 1.797, 8.211], [9.789, 8.741, 9.594], [4.41, 7.724, 5.381], [0.564, 7.515, 6.212], [6.994, 8.836, 11.598], [9.622, 7.086, 5.584], [4.414, 2.258, 5.076], [3.116, 2.359, 10.914], [9.77, 0.577, 11.208], [1.221, 1.483, 8.698], [6.127, 2.892, 8.251], [3.434, 6.524, 5.862], [6.921, 7.402, 15.226], [3.928, 3.719, 7.199], [5.436, 10.142, 5.468], [4.317, 1.161, 7.417], [8.194, 6.815, 6.336], [3.628, 3.622, 5.61], [8.135, 2.38, 6.927], [4.897, 8.883, 14.527], [0.884, 2.815, 6.194], [3.536, 6.479, 7.472], [10.13, 1.431, 8.844], [1.424, 10.497, 6.274], [8.848, 4.271, 8.44], [2.868, 0.084, 5.537], [5.616, 8.594, 6.032], [9.779, 3.33, 10.697], [0.703, 9.109, 5.955], [6.408, 7.652, 12.546], [2.299, 6.8, 12.16], [4.776, 10.251, 9.654], [10.112, 3.799, 6.106], [4.064, 2.799, 9.666], [3.657, 7.077, 8.939], [1.507, 2.741, 7.711], [4.858, 6.147, 13.996], [8.583, 8.952, 11.924], [4.555, 10.277, 11.264], [4.874, 6.698, 9.777], [8.226, 2.002, 18.271], [2.083, 4.608, 17.437], [10.119, 0.623, 22.394], [8.372, 10.007, 22.107], [5.054, 4.476, 17.427], [6.62, 9.685, 23.919], [8.37, 7.283, 21.915], [8.367, 2.034, 21.908], [10.142, 8.427, 17.18], [3.636, 3.234, 19.369], [1.07, 7.118, 18.274], [4.868, 8.538, 23.496], [0.715, 9.531, 16.026], [6.299, 3.31, 19.586], [1.368, 8.539, 23.5], [1.368, 4.761, 22.11], [4.806, 6.866, 18.619], [4.868, 10.008, 22.105], [8.368, 3.284, 23.494], [8.375, 4.7, 18.902], [8.369, 4.758, 22.108], [5.104, 10.036, 18.862], [8.296, 6.715, 19.649], [3.12, 1.992, 23.863], [3.123, 7.243, 23.872], [9.871, 0.853, 20.27], [6.619, 5.872, 22.399], [3.142, 0.84, 20.323], [8.338, 10.11, 19.464], [3.079, 2.522, 15.269], [4.866, 4.76, 22.108], [6.615, 7.244, 23.867], [6.618, 1.992, 23.862], [6.502, 5.954, 20.349], [7.12, 8.544, 19.902], [4.865, 7.285, 21.912], [1.933, 1.732, 17.794], [4.866, 2.034, 21.908], [10.115, 1.991, 23.867], [1.368, 10.009, 22.107], [3.118, 0.623, 22.393], [1.365, 7.287, 21.917], [1.108, 9.961, 18.965], [8.599, 3.0, 19.874], [8.37, 8.537, 23.498], [1.335, 1.43, 19.655], [3.117, 9.685, 23.92], [1.365, 2.036, 21.91], [4.867, 3.284, 23.494], [10.12, 9.684, 23.923], [10.116, 7.242, 23.876], [3.384, 3.023, 17.125], [10.118, 5.874, 22.402], [1.317, 5.04, 19.204], [1.367, 3.287, 23.496], [6.62, 0.621, 22.392], [3.117, 5.875, 22.4], [4.999, 1.554, 19.605], [8.696, 9.884, 17.498], [2.952, 5.629, 20.225], [9.615, 8.476, 19.558], [5.056, 8.315, 19.894], [1.194, 8.19, 19.975], [4.867, 4.915, 19.433], [6.618, 4.433, 23.921], [3.087, 8.543, 20.134], [6.823, 0.781, 20.325], [0.253, 3.303, 19.6], [7.713, 5.0, 16.155], [10.118, 4.432, 23.924], [6.881, 3.435, 17.325], [3.116, 4.433, 23.923], [5.362, 5.101, 11.562], [8.014, 7.17, 17.712], [10.258, 6.053, 20.283], [6.339, 10.386, 16.264], [2.968, 9.871, 17.531], [7.087, 2.343, 15.731], [8.046, 3.675, 14.045], [3.458, 9.173, 11.721], [2.397, 4.965, 13.879], [5.129, 1.875, 17.585], [3.911, 1.178, 11.763], [10.18, 1.385, 16.329], [2.654, 0.016, 14.256], [3.547, 6.788, 16.61]]}, "structure_after_r2SCAN": {"cell_angstrom": [10.5, 10.5, 29.0], "elements": "O Si O O O O Si O O O Si O O Si O O Si Si Si O O Si O O O Si Si O Si O O O Si O O Si Si O O Si O Si O Si O O O O Si Si O O Si O O Si O O Si O O O O O O O Si O O O Si O O O Hf O O O O O Hf O O Hf O O Hf O O O Hf O O O Hf O O O Hf O Hf O O O O O O O O O O O Hf O O Hf Hf Hf O O Hf O O Hf Hf Hf Hf Hf Hf Hf O O O Hf Hf Hf O O O O O O Hf O Ba O O Ba Tl O Tl O Ba O O Tl Ba Tl", "tags": "01001000101100110111010010110011010010011000100000010010000101110110111111221222111211221221211221211122211212222211212222212122211111112111121211111111111111", "positions_angstrom": [[7.891, 5.193, 6.215], [9.396, 1.819, 10.211], [6.822, 0.282, 7.945], [1.609, 0.13, 7.895], [1.869, 1.571, 10.163], [0.536, 1.276, 5.774], [8.693, 3.921, 6.879], [8.406, 7.182, 7.916], [9.563, 6.99, 15.392], [0.491, 7.145, 7.809], [8.972, 4.657, 10.032], [7.847, 1.777, 9.747], [2.058, 3.404, 5.265], [9.74, 7.282, 8.855], [9.83, 6.08, 9.945], [6.902, 8.815, 9.902], [4.563, 2.6, 8.154], [2.25, 8.131, 11.277], [5.649, 7.474, 13.937], [7.671, 4.808, 10.88], [5.439, 8.671, 7.648], [9.888, 9.433, 11.054], [3.94, 5.146, 5.126], [1.858, 6.798, 5.536], [2.484, 7.892, 9.615], [4.308, 0.776, 5.825], [8.063, 6.516, 15.838], [0.884, 9.046, 11.576], [6.03, 9.64, 8.799], [7.02, 7.79, 5.742], [6.042, 10.113, 11.941], [2.823, 3.574, 11.819], [7.302, 1.797, 8.211], [9.785, 8.742, 9.582], [4.41, 7.724, 5.381], [0.564, 7.515, 6.212], [7.001, 8.821, 11.548], [9.622, 7.086, 5.584], [4.414, 2.258, 5.076], [3.104, 2.351, 10.899], [9.757, 0.572, 11.196], [1.221, 1.483, 8.698], [6.127, 2.892, 8.251], [3.434, 6.524, 5.862], [6.939, 7.365, 14.998], [3.928, 3.719, 7.199], [5.436, 10.142, 5.468], [4.317, 1.161, 7.417], [8.194, 6.815, 6.336], [3.628, 3.622, 5.61], [8.135, 2.38, 6.927], [4.877, 8.824, 14.358], [0.884, 2.815, 6.194], [3.536, 6.479, 7.472], [10.128, 1.424, 8.83], [1.424, 10.497, 6.274], [8.848, 4.271, 8.44], [2.868, 0.084, 5.537], [5.616, 8.594, 6.032], [9.812, 3.323, 10.662], [0.703, 9.109, 5.955], [6.376, 7.599, 12.396], [2.278, 6.806, 12.085], [4.786, 10.256, 9.649], [10.112, 3.799, 6.106], [4.047, 2.79, 9.651], [3.662, 7.042, 8.95], [1.507, 2.741, 7.711], [4.823, 6.101, 13.866], [8.584, 8.94, 11.91], [4.574, 10.284, 11.259], [4.866, 6.621, 9.786], [8.239, 1.944, 17.867], [2.072, 4.54, 17.072], [10.149, 0.556, 22.032], [8.402, 9.94, 21.746], [5.067, 4.425, 17.082], [6.65, 9.618, 23.557], [8.4, 7.216, 21.554], [8.397, 1.966, 21.546], [10.162, 8.31, 16.834], [3.662, 3.181, 19.024], [1.085, 7.044, 17.918], [4.898, 8.47, 23.135], [0.703, 9.419, 15.672], [6.321, 3.247, 19.218], [1.398, 8.472, 23.138], [1.398, 4.694, 21.748], [4.861, 6.816, 18.27], [4.898, 9.941, 21.743], [8.398, 3.217, 23.132], [8.406, 4.617, 18.56], [8.399, 4.691, 21.746], [5.154, 9.983, 18.525], [8.334, 6.623, 19.312], [3.15, 1.925, 23.502], [3.153, 7.176, 23.51], [9.872, 0.803, 19.903], [6.649, 5.805, 22.037], [3.173, 0.781, 19.963], [8.369, 10.017, 19.117], [3.027, 2.534, 14.932], [4.896, 4.693, 21.747], [6.645, 7.177, 23.505], [6.648, 1.925, 23.5], [6.535, 5.884, 19.993], [7.147, 8.468, 19.546], [4.895, 7.218, 21.55], [1.956, 1.665, 17.45], [4.896, 1.967, 21.546], [10.145, 1.924, 23.505], [1.398, 9.942, 21.745], [3.148, 0.556, 22.031], [1.395, 7.22, 21.556], [1.124, 9.895, 18.634], [8.61, 2.891, 19.507], [8.4, 8.47, 23.136], [1.357, 1.352, 19.299], [3.147, 9.618, 23.558], [1.395, 1.969, 21.548], [4.897, 3.217, 23.132], [10.15, 9.616, 23.561], [10.146, 7.174, 23.514], [3.386, 2.968, 16.783], [10.148, 5.807, 22.04], [1.324, 4.963, 18.846], [1.397, 3.22, 23.134], [6.65, 0.554, 22.03], [3.147, 5.808, 22.039], [5.027, 1.492, 19.252], [8.742, 9.81, 17.15], [2.966, 5.575, 19.856], [9.648, 8.406, 19.226], [5.091, 8.246, 19.562], [1.23, 8.118, 19.623], [4.896, 4.856, 19.079], [6.648, 4.366, 23.56], [3.124, 8.498, 19.767], [6.876, 0.741, 19.96], [0.272, 3.225, 19.229], [7.744, 4.93, 15.809], [10.148, 4.365, 23.562], [6.885, 3.37, 16.952], [3.146, 4.366, 23.562], [5.342, 4.988, 11.584], [8.141, 7.095, 17.37], [10.29, 5.973, 19.932], [6.374, 10.333, 15.938], [3.039, 9.775, 17.252], [7.089, 2.297, 15.34], [8.434, 3.505, 13.838], [3.463, 9.187, 11.687], [2.144, 4.944, 13.784], [5.143, 1.824, 17.224], [3.936, 1.194, 11.736], [10.117, 1.28, 16.043], [2.535, 0.009, 14.098], [3.556, 6.755, 16.298]]}, "run_times": ["melt and quench of 2 cells with the learned potential PET-MAD, 64 runs (158 atoms): 1,939 to 5,186 s each on 4 vCPUs (AMD EPYC, Intel Xeon).", "r²SCAN relaxation, 123 runs (158 atoms): 122 to 1,612 s each on 16 vCPUs (AMD EPYC, Intel Xeon).", "HSE06 single point, 4 runs (158 atoms): 371 to 1,193 s each on 16 vCPUs (AMD EPYC, Intel Xeon)."]}